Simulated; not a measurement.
{"formula": "CrBe2", "space_group": "P6_3/mmc", "property": "infrared spectrum", "method": {"name": "r²SCAN, from the harmonic vibrations at Γ and the Born charges, with those charges from Berry phases, and with the electronic permittivity in HSE06", "program": "dft", "known_error": "In our tests of r²SCAN on 200 measured infrared and Raman lines of 41 crystals, half of the frequencies were within 1.6% and nine in ten within 7%, soft ones worst, but no intensity was compared with a measurement; none of those tests was on a magnet."}, "notes": ["In our tests HSE06's electronic permittivity was 5% below the measured one in MnO, and 7 to 25% below PBEsol+U's in four oxides.", "The lines are at their harmonic, transverse frequencies. Stability away from Γ wasn't calculated. Intensities are areas, averaged over directions and for a mole of the formula as it's written. A relative one has the largest as 100, and is null where symmetry forbids the line. Brackets give the direction of the field that is absorbed. Only the main shares of the kinetic energy are given.", "The remaining notes are on the crystal's structure and ground state.", "A real form can lie above another if it is made at high pressure or temperature. DFT can also misrank two forms, as r²SCAN puts rutile above anatase, and hcp Co above bcc.", "r²SCAN puts the magnetic metals Cr, Fe and Co too low in energy beside many of their compounds, so one that has been made can seem unstable, most of all where that element is among its competing phases.", "In an intermetallic compound, boride, carbide or silicide of a transition metal, the gap in r²SCAN can be too wide as well as too narrow.", "r²SCAN can choose the wrong magnetic order, or give one to a crystal that really has none."], "caution": "The crystal's structure or ground state is in some doubt; see the notes after the results.", "structure": {"cell": {"a": 4.307, "c": 7.08}, "sites": [["Cr", "4f", "1/3", "2/3", 0.0646], ["Be", "2a", 0, 0, 0], ["Be", "6h", 0.8318, 0.6636, 0.25]], "relaxed_in": "r²SCAN", "starting_structure": "a calculated one from the Materials Project"}, "values": {"infrared_active_lines": 5, "strongest_line_cm-1": 389, "its_intensity_km_per_mol": 217, "total_intensity_km_per_mol": 525, "highest_polar_longitudinal_frequency_cm-1": 698, "lines": [{"frequency_cm-1": 215, "symmetry": "E2u", "relative_intensity": null, "raman_active": false, "kinetic_energy": "Cr 97%"}, {"frequency_cm-1": 240, "symmetry": "E2g", "relative_intensity": null, "raman_active": true, "kinetic_energy": "Cr 95%"}, {"frequency_cm-1": 249, "symmetry": "E1g", "relative_intensity": null, "raman_active": true, "kinetic_energy": "Cr 100%"}, {"frequency_cm-1": 253, "symmetry": "B2u", "relative_intensity": null, "raman_active": false, "kinetic_energy": "Cr 100%"}, {"frequency_cm-1": 265, "symmetry": "A1g", "relative_intensity": null, "raman_active": true, "kinetic_energy": "Cr 100%"}, {"frequency_cm-1": 289, "symmetry": "B1g", "relative_intensity": null, "raman_active": false, "kinetic_energy": "Cr 100%"}, {"frequency_cm-1": 389, "symmetry": "A2u (∥ c)", "relative_intensity": 100, "raman_active": false, "kinetic_energy": "Be 75%, Cr 25%"}, {"frequency_cm-1": 411, "symmetry": "E1u (⊥ c)", "relative_intensity": 73, "raman_active": false, "kinetic_energy": "Be 75%, Cr 25%"}, {"frequency_cm-1": 416, "symmetry": "E2g", "relative_intensity": null, "raman_active": true, "kinetic_energy": "Be 95%"}, {"frequency_cm-1": 445, "symmetry": "E2u", "relative_intensity": null, "raman_active": false, "kinetic_energy": "Be 97%"}, {"frequency_cm-1": 464, "symmetry": "B1u", "relative_intensity": null, "raman_active": false, "kinetic_energy": "Be 100%"}, {"frequency_cm-1": 471, "symmetry": "A2g", "relative_intensity": null, "raman_active": false, "kinetic_energy": "Be 100%"}, {"frequency_cm-1": 505, "symmetry": "B1g", "relative_intensity": null, "raman_active": false, "kinetic_energy": "Be 100%"}, {"frequency_cm-1": 520, "symmetry": "E1g", "relative_intensity": null, "raman_active": true, "kinetic_energy": "Be 100%"}, {"frequency_cm-1": 541, "symmetry": "E1u (⊥ c)", "relative_intensity": 1, "raman_active": false, "kinetic_energy": "Be 100%"}, {"frequency_cm-1": 603, "symmetry": "E2u", "relative_intensity": null, "raman_active": false, "kinetic_energy": "Be 99%"}, {"frequency_cm-1": 608, "symmetry": "B2u", "relative_intensity": null, "raman_active": false, "kinetic_energy": "Be 100%"}, {"frequency_cm-1": 661, "symmetry": "E1u (⊥ c)", "relative_intensity": 54, "raman_active": false, "kinetic_energy": "Be 100%"}, {"frequency_cm-1": 664, "symmetry": "E2g", "relative_intensity": null, "raman_active": true, "kinetic_energy": "Be 100%"}, {"frequency_cm-1": 696, "symmetry": "A2u (∥ c)", "relative_intensity": 14, "raman_active": false, "kinetic_energy": "Be 100%"}, {"frequency_cm-1": 774, "symmetry": "A1g", "relative_intensity": null, "raman_active": true, "kinetic_energy": "Be 100%"}, {"frequency_cm-1": 797, "symmetry": "B2u", "relative_intensity": null, "raman_active": false, "kinetic_energy": "Be 100%"}]}, "ground_state": {"method": "r²SCAN", "program": "dft", "energy_above_hull_meV_per_atom": 12, "magnetic_order": "antiferromagnetic"}, "notes_on_the_results": {"notes": ["By symmetry, the optical modes are 2A1g + 2E1g + 3E2g, seen in Raman spectra alone; 2A2u + 3E1u, seen in infrared spectra alone; and A2g + 2B1g + B1u + 3B2u + 3E2u, seen in neither.", "The Born charges, as means over directions and each element's atoms, are −1.18 for Cr and 0.59 for Be. A line's dipole needn't follow from the mean Born charges, since their principal values run from −1.64 to −0.95 for Cr and from −0.04 to 1.65 for Be.", "The remaining notes are on the crystal's structure and ground state.", "The crystal lies 12 meV per atom above another structure of this formula, one from our own calculations in space group Fd-3m."]}, "run_times": {"this_property": ["r²SCAN finite-difference Γ-point phonons with their ground state (12 atoms, 486 k-points, spin-polarised): 2.4 min on 16 vCPUs (AMD EPYC).", "r²SCAN single point with Berry-phase polarisation (12 atoms, 486 k-points, spin-polarised): 23 s on 4 vCPUs (AMD EPYC).", "r²SCAN single point with Berry-phase polarisation, 6 runs (12 atoms, 486 k-points, spin-polarised): 18 to 27 s each on 16 vCPUs (AMD EPYC), summing to 2.0 min.", "HSE06 single point (12 atoms, 75 k-points, spin-polarised): 28 s on 16 vCPUs (AMD EPYC).", "HSE06 DFPT permittivity and Born charges with their ground state (12 atoms, 75 k-points, further k-points of its own for the field's response, spin-polarised): 3.6 min on 16 vCPUs (AMD EPYC).", "Together these used 2.3 vCPU-hours."]}}